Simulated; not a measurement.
{"formula": "C14H12O4S8", "space_group": "P-1", "property": "relaxed structure and formation energy", "method": {"name": "r²SCAN+rVV10", "program": "dft", "known_error": "On molecular and organic crystals with hydrogen in our tests, none with a Hubbard U, it put 14 formation energies 0.1 eV per atom below their measured enthalpies, and made volumes 5% too small, on average. Its competing phases and elements may have used any of our builds. Put on one zero, their energies agreed within 0.13 meV per atom in nine of ten, but about one magnetic run in fifty ended in another state."}, "notes": ["The hull is built from a list of measured and predicted phases of these elements, in the same method. Most of those were relaxed by a learned potential and then loosely by DFT, which in a few left the potential's cell as it was.", "The formation energy leaves out zero-point energy, which matters with so much hydrogen.", "The cohesive energy is relative to free atoms, and not to free molecules.", "An organic compound can lie far above the hull and still keep, since its bonds change only over high barriers.", "The groups are judged by their atoms' distances, and leave out bonds to metals.", "A label such as C1 counts that element's sites, in the structure's order.", "The formation energy is relative to graphite, H₂ molecules, O₂ molecules and orthorhombic S₈.", "Our list of phases has no other structure of this formula, so none was compared."], "caution": "Some of these results are doubtful; see the notes after them.", "values": {"formation_energy_eV_per_atom": -0.063, "energy_above_hull_meV_per_atom": 308, "cohesive_energy_eV_per_atom": 4.59, "band_gap_eV": 1.77, "gap_is_direct": false, "least_direct_gap_eV": 2.01, "density_g_per_cm3": 1.84, "volume_Å3_per_atom": 11.9, "magnetic_order": "none", "covalent_groups_of_non_metals_per_formula_unit": {"C14H12O4S8": 1}, "dimensions_of_bonding": 0, "is_polar": false, "nearest_neighbours_Å": {"C–H": 1.09, "C–C": 1.35, "C–O": 1.4, "C–S": 1.73}, "neighbours": {"C1, C3, C6, C7, C8 and C13": "1 C at 1.35 Å and 2 S at 1.73 to 1.76 Å", "C2, C4, C11 and C12": "2 H at 1.09 to 1.10 Å (109 to 110° apart), 1 O at 1.43 to 1.44 Å and 1 C at 1.50 to 1.51 Å (O–C–C 109 to 110°)", "C5, C9, C10 and C14": "1 H at 1.09 to 1.10 Å, 1 O at 1.40 Å, 1 C at 1.53 Å (O–C–C 112 to 113°) and 1 S at 1.81 to 1.88 Å", "H1, H2, H3, H4, H5, H6, H7, H8, H9, H10, H11 and H12": "1 C at 1.09 to 1.10 Å", "O1, O2, O3 and O4": "2 C at 1.40 to 1.44 Å (111 to 113° apart)", "S1, S2, S3, S4, S5, S6, S7 and S8": "2 C at 1.73 to 1.88 Å (93 to 105° apart)"}, "lowest_mixture_of_other_formulas": [{"formula": "C", "share_of_atoms": 0.342}, {"formula": "H2O", "space_group": "R-3", "share_of_atoms": 0.316, "formation_energy_eV_per_atom": -1.067, "structure_is_from": "the Materials Project"}, {"formula": "S", "share_of_atoms": 0.21}, {"formula": "CH4", "space_group": "I-43m", "share_of_atoms": 0.132, "formation_energy_eV_per_atom": -0.258, "structure_is_from": "the Materials Project"}], "energy_above_that_mixture_meV_per_atom": 308}, "structure": {"cell": {"a": 6.322, "b": 10.924, "c": 14.03, "alpha": 105.31, "beta": 90.05, "gamma": 104.04}, "sites": [["C", "2i", -0.0037, 0.2978, 0.4447], ["C", "2i", 0.0306, 0.9343, 0.3031], ["C", "2i", 0.0845, 0.4257, 0.629], ["C", "2i", 0.1269, 0.1065, 0.6238], ["C", "2i", 0.1768, 0.9228, 0.7227], ["C", "2i", 0.1845, 0.5087, 0.7153], ["C", "2i", 0.1973, 0.7205, 0.5139], ["C", "2i", 0.2562, 0.6958, 0.8745], ["C", "2i", 0.3233, 0.9579, 0.6423], ["C", "2i", 0.3385, 0.1942, 0.9915], ["C", "2i", 0.3735, 0.3535, 0.905], ["C", "2i", 0.4225, 0.6795, 0.1371], ["C", "2i", 0.4476, 0.7085, 0.8302], ["C", "2i", 0.4723, 0.8524, 0.0613], ["H", "2i", 0.0439, 0.131, 0.5661], ["H", "2i", 0.0932, 0.8534, 0.2601], ["H", "2i", 0.1676, 0.0148, 0.3426], ["H", "2i", 0.1871, 0.1303, 0.9494], ["H", "2i", 0.2621, 0.1904, 0.661], ["H", "2i", 0.2284, 0.2962, 0.8556], ["H", "2i", 0.2742, 0.909, 0.7814], ["H", "2i", 0.2783, 0.6201, 0.088], ["H", "2i", 0.3844, 0.4578, 0.9178], ["H", "2i", 0.4024, 0.6637, 0.2104], ["H", "2i", 0.4652, 0.0364, 0.6807], ["H", "2i", 0.4885, 0.0407, 0.9185], ["O", "2i", 0.0767, 0.0227, 0.7674], ["O", "2i", 0.2132, 0.9985, 0.5742], ["O", "2i", 0.3507, 0.3267, 0.9997], ["O", "2i", 0.4359, 0.8159, 0.1494], ["S", "2i", 0.0359, 0.2368, 0.3208], ["S", "2i", 0.0499, 0.5526, 0.8237], ["S", "2i", 0.1922, 0.6591, 0.3849], ["S", "2i", 0.2102, 0.8047, 0.9823], ["S", "2i", 0.2305, 0.3845, 0.5236], ["S", "2i", 0.3177, 0.171, 0.1149], ["S", "2i", 0.4378, 0.8251, 0.5773], ["S", "2i", 0.4672, 0.578, 0.7293]], "relaxed_in": "r²SCAN+rVV10", "before_relaxation": {"source": "a measured one from the Crystallography Open Database", "space_group": "P-1", "cell": {"a": 6.387, "b": 11.072, "c": 14.146, "alpha": 106.01, "beta": 90.11, "gamma": 103.45}, "sites": [["C", "2i", 0.0017, 0.299, 0.4464], ["C", "2i", 0.0316, 0.9379, 0.3045], ["C", "2i", 0.0883, 0.4289, 0.6297], ["C", "2i", 0.1258, 0.1013, 0.6247], ["C", "2i", 0.1681, 0.9177, 0.721], ["C", "2i", 0.1865, 0.5104, 0.7155], ["C", "2i", 0.1873, 0.717, 0.5132], ["C", "2i", 0.2574, 0.6947, 0.8757], ["C", "2i", 0.3156, 0.9514, 0.643], ["C", "2i", 0.3459, 0.1958, 0.9892], ["C", "2i", 0.3812, 0.3512, 0.9027], ["C", "2i", 0.419, 0.6837, 0.139], ["C", "2i", 0.4444, 0.7057, 0.8331], ["C", "2i", 0.4671, 0.8515, 0.0618], ["H", "2i", 0.0543, 0.1294, 0.577], ["H", "2i", 0.0885, 0.8648, 0.2705], ["H", "2i", 0.1513, 0.0069, 0.3406], ["H", "2i", 0.2127, 0.1443, 0.9494], ["H", "2i", 0.2425, 0.1731, 0.6601], ["H", "2i", 0.2563, 0.2997, 0.8586], ["H", "2i", 0.2599, 0.9078, 0.7726], ["H", "2i", 0.2943, 0.631, 0.0952], ["H", "2i", 0.39, 0.4418, 0.9093], ["H", "2i", 0.4017, 0.666, 0.2024], ["H", "2i", 0.4363, 0.0233, 0.6768], ["H", "2i", 0.4892, 0.0537, 0.9199], ["O", "2i", 0.0695, 0.0188, 0.7662], ["O", "2i", 0.2109, 0.9932, 0.5747], ["O", "2i", 0.3584, 0.3276, 0.9976], ["O", "2i", 0.4314, 0.8181, 0.1508], ["S", "2i", 0.0434, 0.2368, 0.3225], ["S", "2i", 0.0506, 0.5549, 0.8235], ["S", "2i", 0.1866, 0.652, 0.385], ["S", "2i", 0.2092, 0.8036, 0.9841], ["S", "2i", 0.2339, 0.3857, 0.525], ["S", "2i", 0.3218, 0.1751, 0.1117], ["S", "2i", 0.4273, 0.8189, 0.5773], ["S", "2i", 0.4664, 0.578, 0.7304]]}}, "measured": ["Measured at 180 K: a = 6.387 Å, b = 11.072 Å, c = 14.146 Å, α = 106.01°, β = 90.11° and γ = 103.45° (Acta Crystallographica E, 2006; COD 2209012). The relaxed volume is 3.0% smaller. In the measured cell, the relaxed fractional coordinates put every atom but H within 0.09 Å of its measured place, and every H within 0.21 Å. A measured place of H is often rough, above all where it was found with X-rays, which hardly see H and put it too near the atom that it is bonded to."], "notes_on_the_results": {"notes": ["DFT reaches this structure both by itself and after a learned potential has taken the relaxation's first steps. No distortion of lower symmetry was looked for, except any that an order of spins or orbitals brings, so the crystal may be unstable against one.", "The strongest bonds, judged by their lengths, form separate C₁₄H₁₂O₄S₈ groups, and the shortest contact between those is H–H at 2.28 Å. Between atoms other than H it is O–O at 3.20 Å.", "No moments survive from a start with parallel spins.", "The band gap is indirect, from Γ to the zone-boundary point k = (0.5, 0, 0). The least direct gap lies at a point near k = (0.24, −0.5, 0.03). Here k is in the reciprocal axes of the conventional cell.", "In our tests on crystals of molecules, so narrow a gap in r²SCAN+rVV10 was typically 25 to 40% narrower than HSE06's, which may itself be too narrow."]}, "run_times": {"relaxation_and_ground_state": ["The learned potential PET-MAD, first guess at the structure, which DFT may not use (76 atoms): 59 s on 4 vCPUs (AMD EPYC).", "r²SCAN+rVV10 single point, 2 runs (76 atoms, 12 k-points, spin-polarised): 19 s each on 16 vCPUs (Intel Xeon).", "r²SCAN+rVV10 relaxation, 4 runs (76 atoms): from 19 s (8 k-points, 9 steps) to 54 s (12 k-points, 7 steps) on 16 vCPUs, summing to 2.1 min.", "r²SCAN+rVV10 single point with band energies, 3 runs (76 atoms, 12 k-points): from 11 s (bands at 15 k-points) to 99 s (bands at 64 k-points) on 16 vCPUs, summing to 2.4 min.", "Together these used 87 vCPU-minutes."]}}